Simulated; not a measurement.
{"material": "ZrO2 with Gd on 12.5% of the cation sites and compensating vacancies on 3.12% of the O sites, as a (001) film at -2% biaxial strain", "wanted": "its permittivity, stiffness and piezoelectric constants", "series": ["ZrO2 with 2n Gd on cation sites and n anion vacancies, in a cell of 32 formula units, as a (001) film at -2% strain: the number n changes", "Fluorite oxides with 4 Gd on cation sites and 2 anion vacancies, in a cell of 32 formula units, as a (001) film at -2% strain: the host changes", "ZrO2 with 4 X on cation sites and 2 anion vacancies, in a cell of 32 formula units, as a (001) film at -2% strain: the element X changes", "ZrO2 with 4 Gd on cation sites and 2 anion vacancies, in a cell of 32 formula units, as a (001) film: the strain changes"], "method": "Plane-wave PAW DFT in our DFT code, at 0 K, in a neutral periodic cell of 32 formula units, Zr28Gd4O62, with a smooth cutoff centred at 570 eV (510 in HSE06). Structures were searched with the learned potential PET-MAD, and relaxed on the forces of r²SCAN+rVV10. The cations are in one fixed quasi-random arrangement. Vacancies and guest anions are on the lowest sites that a search of each stress-free phase found. The search for the tetragonal phase leans against forms in which Hf and Zr lose their eighth bond, so such a form can lie lower. The film is a bulk cell with no surfaces, whose plane is held at this strain from the same composition's stress-free polar phase (positive is tensile). It can stretch and shear out of that plane. The other phases are clamped to that plane, each in the lowest of the orientations that fit it best. One that wasn't found may last in an orientation that fits less well. The 4f shell of Gd is held in the core. Values in r²SCAN, PBEsol and LDA are each relaxed again in that functional, on its own lattice. Gaps are between the last filled and the first empty level on four k-points that include Γ, after a search for lower electronic states, and HSE06's are on the r²SCAN+rVV10 structures. Optical permittivities and Born charges are by perturbation theory, on k-points that our DFT code refines. The ions' harmonic response, the stiffness and the Berry phases are by finite differences on the k-point (¼, ¼, ¼).", "definitions": "Permittivities are relative and at fixed strain, stiffnesses are at fixed field, and piezoelectric constants are the proper ones. All are those of one domain, with no part from moving walls, hopping defects or a change of phase. Axes 1, 2 and 3 are x, y and z, which lie along or near each cell's a, b and c. In the polar phase a is the long axis, and c points along the polarisation as counted from the fluorite structure. The tetragonal phase has a cell like the fluorite's, and its fourfold axis is that of its largest shift, which is usually a. d33f is along the normal of the film, with the plane across it clamped. A mean is a third of the trace. Stiffnesses are the slopes of the stress in the strained state, and C13 is that of σ3. The effective polar frequency is that at which one vibration with all the Born charges' strength would give the ions' part of the permittivity. The shifts are means along axis 3, for a field or a strain along it, and linearity is tested only there. Coordinations are Hoppe's effective ones.", "known_errors": ["Mean errors of r²SCAN+rVV10 against measurements at room temperature, with marks that were set beforehand: monoclinic and polar fluorites' static permittivity, 17% on 4 values (mark 25%); bulk yttria-stabilised zirconia's static permittivity, 21% on 4 values (mark 20%) and 44% on 1 change with doping, which misses; doped tetragonal and cubic films' static permittivity, 41% on 6 values (mark 25%), which misses; yttria-stabilised zirconia's optical permittivity, 9% on 1 value (mark 10%).", "For HfO2 and its alloys alone, the sizes were off by these amounts: static permittivity −31 to +145% (8 values).", "For ZrO2 and its alloys alone, the sizes were off by these amounts: static permittivity −11 to +27% (6 values); optical permittivity +9% (1 value).", "Laboratories differ by up to about half on these permittivities. Stiffnesses, piezoelectric constants, strained films and uncompensated vacancies weren't checked against measurements.", "Against denser k-meshes, in one or two doped cells, the semilocal permittivities, stiffnesses and e33 moved by 0.2% at most, and the shears' e by under 2%, but the one k-point splits tetragonal HfO2's two equal principal values by up to 6%.", "In 16 polar cells VASP, along our DFT code's patterns of shifts, differed on average by 2.9% in the ions' part of ε33, 3.7% in e33 and 0.6% in C33.", "In 3 doped hafnias, the standard deviation between two or three quasi-random arrangements was 0 to 2% in the monoclinic phase's mean static permittivity, 1 to 5% in the polar one's, 18 to 39% in the tetragonal one's and 7 to 43% in e33.", "In 5 doped zirconias, the standard deviation between two or three quasi-random arrangements was 0 to 1% in the monoclinic phase's mean static permittivity, 1 to 10% in the polar one's, 2 to 7% in the tetragonal one's and 3 to 32% in e33."], "doubts": ["Some of these results are doubtful; see the notes after them."], "phases": {"polar orthorhombic (Pca2₁)": {"not_found": "It relaxed to a structure nearer to the tetragonal phase. It ended 0.21 Å rms from the pure tetragonal phase, with 0 atoms over 0.7 Å from its sites, and 13% of the way to the polar phase."}, "tetragonal (P4₂/nmc)": {"orientation": "It has its fourfold axis along the film's normal.", "mean_static_permittivity": {"r²SCAN+rVV10": 34.3, "r²SCAN": 32.1, "PBEsol": 37.5, "LDA": 31.4}, "static_permittivity_normal_to_the_film": {"r²SCAN+rVV10": 25.6, "r²SCAN": 27.4, "PBEsol": 27.5, "LDA": 26.1}, "static_permittivity's_principal_values": {"r²SCAN+rVV10": [25.5, 35.3, 42.3], "r²SCAN": [26.4, 33.9, 35.9], "PBEsol": [27.3, 38.3, 47.0], "LDA": [26.1, 32.8, 35.3]}, "mean_optical_permittivity": {"r²SCAN+rVV10": 4.98, "r²SCAN": 4.94, "PBEsol": 5.43, "LDA": 5.44}, "gap_eV": {"r²SCAN+rVV10": 4.37, "r²SCAN": 4.38, "PBEsol": 3.85, "LDA": 3.83, "HSE06": 5.52}, "lattice_constants_A": {"r²SCAN+rVV10": [5.187, 5.008, 5.198], "r²SCAN": [5.203, 5.019, 5.22], "PBEsol": [5.173, 4.997, 5.177], "LDA": [5.124, 4.963, 5.121]}, "share_of_Hf_and_Zr_with_eight_bonds_of_those_that_vacancies_allow": {"r²SCAN+rVV10": 0.9, "r²SCAN": 0.62, "PBEsol": 0.9, "LDA": 0.95}, "what_explains_them_in_r²SCAN+rVV10": {"angles_deg": [90.1, 90.1, 90.0], "volume_per_cation_site_A3": 33.76, "density_g_per_cm3": 6.419, "by_element": {"Gd": {"coordination": 7.8, "bond_A": 2.352, "bader_charge_e": 2.22, "mean_born_charge_e": 4.07, "shift_against_O_pm_per_MV_per_cm": 0.58}, "Zr": {"coordination": 6.7, "bond_A": 2.148, "bader_charge_e": 2.69, "mean_born_charge_e": 5.4, "shift_against_O_pm_per_MV_per_cm": 0.82}, "O": {"coordination": 3.5, "bond_A": 2.167, "bader_charge_e": -1.36, "mean_born_charge_e": -2.7}}, "mean_stress_in_the_plane_GPa": -3.7, "anions'_mean_tetragonal_shift_along_a_b_c_A": [0.07, 0.06, 0.17], "vacancies'_and_guest_anions'_sites": [{"what": "anion vacancy", "bonded_sites": ["Zr", "Zr", "Zr", "Zr"], "nearest_dopant_A": 4.2, "nearest_vacancy_A": 6.3}, {"what": "anion vacancy", "bonded_sites": ["Zr", "Zr", "Zr", "Zr"], "nearest_dopant_A": 4.1, "nearest_vacancy_A": 6.3}], "effective_polar_frequency_per_cm": 246, "ions'_part_of_the_permittivity_33": {"linear": 20.7, "between fields of ±1 MV/cm": 20.8}}}, "monoclinic (P2₁/c)": {"orientation": "It has its long axis (when stress-free) along the film's normal and its twofold axis in the film's plane.", "mean_static_permittivity": {"r²SCAN+rVV10": 18.8, "r²SCAN": 19.2, "PBEsol": 19.5, "LDA": 18.5}, "static_permittivity_normal_to_the_film": {"r²SCAN+rVV10": 16.6, "r²SCAN": 16.9, "PBEsol": 17.2, "LDA": 16.3}, "static_permittivity's_principal_values": {"r²SCAN+rVV10": [16.4, 19.5, 20.4], "r²SCAN": [16.7, 19.9, 20.9], "PBEsol": [17.0, 20.2, 21.4], "LDA": [16.2, 19.0, 20.2]}, "mean_optical_permittivity": {"r²SCAN+rVV10": 4.77, "r²SCAN": 4.74, "PBEsol": 5.18, "LDA": 5.17}, "gap_eV": {"r²SCAN+rVV10": 4.06, "r²SCAN": 4.1, "PBEsol": 3.59, "LDA": 3.56, "HSE06": 5.16}, "lattice_constants_A": {"r²SCAN+rVV10": [5.187, 5.008, 5.416], "r²SCAN": [5.203, 5.019, 5.439], "PBEsol": [5.173, 4.997, 5.412], "LDA": [5.124, 4.963, 5.369]}, "what_explains_them_in_r²SCAN+rVV10": {"angles_deg": [97.5, 90.3, 90.0], "volume_per_cation_site_A3": 34.88, "density_g_per_cm3": 6.212, "by_element": {"Gd": {"coordination": 6.6, "bond_A": 2.297, "bader_charge_e": 2.19, "mean_born_charge_e": 4.02, "shift_against_O_pm_per_MV_per_cm": 0.55}, "Zr": {"coordination": 6.4, "bond_A": 2.118, "bader_charge_e": 2.67, "mean_born_charge_e": 5.25, "shift_against_O_pm_per_MV_per_cm": 0.48}, "O": {"coordination": 3.3, "bond_A": 2.131, "bader_charge_e": -1.35, "mean_born_charge_e": -2.63}}, "mean_stress_in_the_plane_GPa": -8.5, "vacancies'_and_guest_anions'_sites": [{"what": "anion vacancy", "bonded_sites": ["Gd", "Zr", "Zr"], "nearest_dopant_A": 2.1, "nearest_vacancy_A": 5.4}, {"what": "anion vacancy", "bonded_sites": ["Zr", "Zr", "Zr"], "nearest_dopant_A": 3.5, "nearest_vacancy_A": 5.4}], "effective_polar_frequency_per_cm": 350, "ions'_part_of_the_permittivity_33": {"linear": 11.9, "between fields of ±1 MV/cm": 11.9}}}}, "changes": {"from": "ZrO2 with Gd on 12.5% of the cation sites and compensating vacancies on 3.12% of the O sites, as a (001) film at 0% biaxial strain", "the monoclinic phase's static permittivity normal to the film, with its long axis (when stress-free) along the film's normal and its twofold axis in the film's plane": {"r²SCAN+rVV10": -0.2, "r²SCAN": -0.4, "PBEsol": -0.3, "LDA": -0.1, "methods_agree_on_the_sign": "too close to tell"}}, "r²SCAN+rVV10_structure_of_the_tetragonal_phase": {"cell_A": [[10.375, 0.0, 0.0], [0.0, 10.016, 0.0], [-0.015, -0.02, 10.395]], "fractional_positions": {"Gd": "0.0025 0.9916 0.9954; 0.2504 0.5047 0.2469; 0.4986 0.5002 0.4943; 0.4945 0.7507 0.7502", "Zr": "0.0057 0.9990 0.4969; 0.9966 0.2513 0.2510; 0.9962 0.2494 0.7464; 0.9925 0.4917 0.0108; 0.9969 0.4982 0.5037; 0.9982 0.7514 0.2531; 0.9864 0.7577 0.7403; 0.2417 0.0101 0.2419; 0.2520 0.0002 0.7441; 0.2494 0.2580 0.9977; 0.2485 0.2440 0.4920; 0.2600 0.4850 0.7376; 0.2606 0.7567 0.0099; 0.2378 0.7417 0.5130; 0.4993 0.0060 0.0040; 0.5104 0.0066 0.5101; 0.5089 0.2532 0.2427; 0.5033 0.2501 0.7540; 0.5021 0.4989 0.9970; 0.5165 0.7420 0.2376; 0.7533 0.0020 0.2471; 0.7488 0.0057 0.7485; 0.7518 0.2477 0.9948; 0.7522 0.2509 0.4951; 0.7533 0.5001 0.2526; 0.7456 0.4961 0.7471; 0.7523 0.7532 0.9925; 0.7417 0.7485 0.5003", "O": "0.1440 0.1256 0.1081; 0.1114 0.1247 0.3536; 0.1359 0.1210 0.6007; 0.1287 0.1269 0.8486; 0.1082 0.3700 0.1380; 0.1286 0.3726 0.3983; 0.1166 0.3726 0.6415; 0.1394 0.4006 0.8918; 0.1334 0.6229 0.0868; 0.1095 0.6285 0.3770; 0.1206 0.6241 0.6374; 0.1236 0.8701 0.1466; 0.1462 0.8816 0.3920; 0.1199 0.8794 0.6400; 0.1229 0.8299 0.8815; 0.3873 0.1227 0.1490; 0.3564 0.0840 0.4005; 0.3909 0.1114 0.6539; 0.3787 0.1421 0.9006; 0.3722 0.3728 0.0996; 0.3816 0.3551 0.3584; 0.3630 0.3565 0.6150; 0.3946 0.3878 0.8537; 0.3983 0.6261 0.1218; 0.3701 0.6754 0.3735; 0.3635 0.6152 0.6262; 0.3422 0.6259 0.8810; 0.3726 0.8759 0.1369; 0.3687 0.8740 0.5933; 0.3686 0.8939 0.8766; 0.6332 0.1333 0.1058; 0.6144 0.1159 0.3564; 0.6335 0.1347 0.6073; 0.6183 0.1152 0.8563; 0.6127 0.3894 0.1388; 0.6431 0.3658 0.3797; 0.6217 0.3784 0.6444; 0.6341 0.3658 0.8904; 0.6432 0.6324 0.1111; 0.6265 0.6206 0.3533; 0.6352 0.6305 0.6127; 0.6291 0.6130 0.8663; 0.6200 0.8875 0.1440; 0.6071 0.8655 0.3937; 0.6297 0.8885 0.6385; 0.6243 0.8733 0.9006; 0.8800 0.1208 0.1466; 0.8669 0.1239 0.3948; 0.8884 0.1136 0.6423; 0.8679 0.1352 0.8842; 0.8610 0.3711 0.1082; 0.8874 0.3803 0.3581; 0.8703 0.3664 0.6070; 0.8866 0.3846 0.8564; 0.8952 0.6100 0.1558; 0.8651 0.6244 0.4009; 0.8768 0.6141 0.6477; 0.8994 0.6381 0.8998; 0.8651 0.8618 0.1136; 0.8811 0.8792 0.3551; 0.8789 0.8650 0.5995; 0.8656 0.8789 0.8486"}}, "notes_on_the_results": {"doubts": ["In r²SCAN the tetragonal cell has distorted with the cell's own period, and only 62% of the Hf and Zr that could have eight bonds keep them. That can halve its permittivity. The other methods are in a less distorted form."]}, "run_times": ["one phase's search with PET-MAD, and its r²SCAN+rVV10 relaxations in our DFT code, 6 runs (94 atoms): 1,242 to 6,191 s each on 4 vCPUs (AMD EPYC).", "one phase's r²SCAN+rVV10 relaxations in our DFT code as a clamped film, with starts and steps from PET-MAD, 3 runs (94 atoms): 371 to 1,047 s each on 8 vCPUs (AMD EPYC, Intel Xeon).", "r²SCAN+rVV10 relaxations and responses to fields and strains, for 2 phases, in our DFT code (94 atoms): 3,417 s on 16 vCPUs (Intel Xeon).", "the phases relaxed again in r²SCAN, in our DFT code, with steps from PET-MAD (94 atoms): 524 s on 8 vCPUs (Intel Xeon).", "r²SCAN relaxations and responses to fields and strains, for 2 phases, in our DFT code (94 atoms): 886 s on 16 vCPUs (Intel Xeon).", "the phases relaxed again in PBEsol, in our DFT code, with steps from PET-MAD (94 atoms): 105 s on 8 vCPUs (AMD EPYC).", "PBEsol relaxations and responses to fields and strains, for 2 phases, in our DFT code (94 atoms): 709 s on 16 vCPUs (Intel Xeon).", "the phases relaxed again in LDA, in our DFT code, with steps from PET-MAD (94 atoms): 549 s on 8 vCPUs (Intel Xeon).", "LDA relaxations and responses to fields and strains, for 2 phases, in our DFT code (94 atoms): 1,484 s on 16 vCPUs (Intel Xeon).", "HSE06 single points in our DFT code, with a search for lower electronic states (94 atoms): 19 s on one H100."]}